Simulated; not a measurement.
{"formula": "HfPd5Zn4", "space_group": "P4/mmm", "property": "orbital make-up of the electronic states", "method": {"name": "r²SCAN, with Löwdin's projections of the states", "program": "our DFT code", "known_error": "In our tests on 61 crystals, our DFT code and VASP agreed within 0.05 eV on a centre and 1 point on a share nine times in ten, but another choice of orbitals often changes a share by 10 to 60% of itself, and typically moves a centre by 0.1 eV, or by 0.3 for an early metal's d and 0.7 for a metal's p."}, "notes": ["Our DFT code projects the states on free atoms' orbitals, made orthogonal by Löwdin's method, and our own script averages over energy, so counts and shares are approximate.", "A shell's centre is the mean energy of the middle 80% of its filled states, over all its element's atoms, and its marks are the means around their 10% and 90% points. Its count includes its share of the bonds, so a formally empty shell has one too.", "In our tests against measurement (in arXiv:1505.05245 and arXiv:2007.11150), r²SCAN put the d states of Zn and Cd 1.6 to 3.2 eV too high.", "Energies are from the Fermi level, and states are counted down to −12 eV, or −17 for Hf 5d and Zn 3d. A shell may have gaps between its marks, so its centre is a mean and needn't be a level. Weight in a distant band can pull a mark far out, and the centre too.", "Densities of states are of both spins, and are converged to about 5%, except beside narrow peaks and in dips. Those at the Fermi level are averaged over about 0.1 eV, so beside a steep edge they take in its tail.", "These states are calculated without spin–orbit coupling, which would split Hf 5d."], "caution": "Some of these results are doubtful; see the notes after them.", "structure": {"cell": {"a": 3.046, "c": 15.85}, "sites": [["Hf", "1a", 0, 0, 0], ["Pd", "1d", 0.5, 0.5, 0.5], ["Pd", "2h", 0.5, 0.5, 0.1186], ["Pd", "2h", 0.5, 0.5, 0.3112], ["Zn", "2g", 0, 0, 0.2158], ["Zn", "2g", 0, 0, 0.4054]], "relaxed_in": "r²SCAN", "starting_structure": "a calculated one from the Alexandria database"}, "values": {"filled_shells": {"Hf 5d": {"electrons_per_atom": 3.0, "centre_eV": -2.64, "lower_mark_eV": -5.1, "upper_mark_eV": -0.3}, "Pd 4d": {"electrons_per_atom": 9.5, "centre_eV": -3.5, "lower_mark_eV": -5.5, "upper_mark_eV": -2.1}, "Zn 3d": {"electrons_per_atom": 10.0, "centre_eV": -7.53, "lower_mark_eV": -7.9, "upper_mark_eV": -6.7}}, "states_at_the_fermi_level_per_eV_per_atom": 0.41, "mean_states_per_eV_per_atom_in_ranges_from_the_fermi_level": {"−1.5 to 0 eV": 0.32, "−0.3 to 0 eV": 0.39, "0 to 0.3 eV": 0.46, "0 to 1.5 eV": 0.41}, "shares_at_the_fermi_level_percent": {"Hf 5d": 28, "Pd 4d": 27, "Zn 3d": 1, "the rest": 45}, "states_at_the_fermi_level_per_eV_per_atom_of_its_element": {"Hf 5d": 1.14, "Pd 4d": 0.22, "Zn 3d": 0.006}}, "ground_state": {"method": "r²SCAN", "program": "our DFT code", "energy_above_hull_meV_per_atom": 39, "magnetic_order": "none"}, "notes_on_the_results": {"notes": ["Within 1.5 eV of the Fermi level the density of states, per eV and atom and averaged over about 0.1 eV, is highest (0.48) at +0.65 eV. Within 1.5 eV of the Fermi level it is lowest (0.20) at −1.30 eV.", "The rest of the states lies in shells that aren't named, such as most elements' outer s, or in no orbital, as between the atoms. At the Fermi level it is so large that the named shells are a poor description. Most metals' empty p shells aren't projected on, so their neighbours' counts and shares take in part of that weight."]}, "run_times": {"this_property": ["Our DFT code, r²SCAN single point with density of states (10 atoms, 432 k-points, 2,420-point k-mesh for the density of states): 19 s on 16 vCPUs (AMD EPYC)."]}}